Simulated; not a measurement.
{"formula": "K2Mn(SO4)2·2H2O", "space_group": "P-1", "property": "relaxed structure and ground state", "method": {"name": "r²SCAN+D4", "program": "dft", "in_general": "The crystal is relaxed with density functional theory in a plane-wave PAW code, using r²SCAN+D4, with spin. That is r²SCAN, a meta-GGA functional, with the D4 correction for dispersion forces. DFT starts from a learned potential's guess (PET-MAD or PET-OMat) where that lies near the starting structure, and from the starting structure too where the guess goes far. A few collinear magnetic orders are tried wherever a moment survives, and the relaxation keeps the starting symmetry unless such an order lowers it. All this is at 0 K, for perfectly ordered crystals, without zero-point energy, spin–orbit coupling or a Hubbard U. D4 adds an attraction between pairs of atoms, whose strength goes by their elements, their numbers of neighbours and their estimated charges, and a term for triples. For many elements the pairs' strength can change abruptly with the number of neighbours, which put steps of up to 40 meV per atom in the energies of their measured crystals as we scaled the cells. Such steps turned up with Be, Na, Mg, K, Ca, Cr, Mn, Fe, Co, Ni, Rb, Sr, Tc, Ru, Pd, In, Sn, Cs, Ba, Eu, Re, Os, Tl and Pb, though seldom with some of them. Smaller ones, of up to about 7 meV per atom, also turned up with some of the other elements, most often Mo and W."}, "notes": ["The dispersion term of r²SCAN+D4 can change abruptly with an atom's number of neighbours. As we scaled measured crystals' cells, this put steps of up to 12 meV per atom in the energies of some with K, and of up to 36 meV per atom in the energies of some with Mn. We didn't check this crystal or its elements' references for such a step. One could make its cell and energy wrong."], "values": {"volume_Å3_per_atom": 11.62, "density_g_per_cm3": 2.72, "formation_energy_eV_per_atom": -1.673, "band_gap_eV": 4.03, "least_direct_gap_eV": 4.03, "magnetic_order": "antiferromagnetic", "net_spin_moment_μB_per_formula_unit": 0.0, "largest_atomic_spin_moment_μB": 4.24}, "structure": {"cell": {"a": 6.501, "b": 7.243, "c": 10.643, "alpha": 72.69, "beta": 74.16, "gamma": 70.17}, "sites": [["K", "2i", 0.2118, 0.2487, 0.0988], ["K", "2i", 0.2622, 0.7322, 0.4299], ["Mn", "2i", 0.2464, 0.0327, 0.7494], ["H", "2i", 0.1613, 0.4328, 0.7177], ["H", "2i", 0.2613, 0.6554, 0.8609], ["H", "2i", 0.3661, 0.6778, 0.7069], ["H", "2i", 0.3678, 0.3369, 0.7922], ["S", "2i", 0.2547, 0.7731, 0.0752], ["S", "2i", 0.269, 0.2279, 0.4137], ["O", "2i", 0.0757, 0.3728, 0.3598], ["O", "2i", 0.111, 0.8743, 0.1853], ["O", "2i", 0.1376, 0.6575, 0.0419], ["O", "2i", 0.1904, 0.1055, 0.5471], ["O", "2i", 0.2317, 0.7276, 0.7715], ["O", "2i", 0.2938, 0.3197, 0.729], ["O", "2i", 0.3093, 0.9322, 0.9555], ["O", "2i", 0.3932, 0.0872, 0.3222], ["O", "2i", 0.42, 0.3322, 0.4261], ["O", "2i", 0.4637, 0.6401, 0.1187]], "relaxed_in": "r²SCAN+D4", "starting_structure": "a measured one from the Crystallography Open Database", "before_relaxation": {"space_group": "P-1", "cell": {"a": 6.574, "b": 7.332, "c": 10.7, "alpha": 72.89, "beta": 73.91, "gamma": 69.77}, "sites": [["K", "2i", 0.2094, 0.2512, 0.0997], ["K", "2i", 0.265, 0.734, 0.4267], ["Mn", "2i", 0.2475, 0.0274, 0.7495], ["H", "2i", 0.181, 0.409, 0.7205], ["H", "2i", 0.271, 0.668, 0.841], ["H", "2i", 0.335, 0.685, 0.718], ["H", "2i", 0.337, 0.327, 0.7836], ["S", "2i", 0.254, 0.7761, 0.0755], ["S", "2i", 0.2665, 0.2269, 0.4162], ["O", "2i", 0.0743, 0.3671, 0.363], ["O", "2i", 0.1087, 0.8808, 0.1824], ["O", "2i", 0.1417, 0.6583, 0.0441], ["O", "2i", 0.1894, 0.1053, 0.5476], ["O", "2i", 0.238, 0.7229, 0.7717], ["O", "2i", 0.2877, 0.3141, 0.7306], ["O", "2i", 0.3091, 0.9291, 0.9554], ["O", "2i", 0.3931, 0.089, 0.3244], ["O", "2i", 0.412, 0.3316, 0.4296], ["O", "2i", 0.4595, 0.6484, 0.1208]]}}, "measured": ["Measured at an unlisted temperature: a = 6.574 Å, b = 7.332 Å, c = 10.700 Å, α = 72.89°, β = 73.91° and γ = 69.77° (Zeitschrift für Kristallographie 217, 242, 2002; COD 8103745). The relaxed volume is 2.6% smaller. In the measured cell, the relaxed fractional coordinates put every atom but H within 0.07 Å of its measured place, and every H within 0.29 Å. A measured place of H is often rough, above all where it was found with X-rays, which hardly see H and put it too near the atom that it is bonded to."], "notes_on_the_results": {"notes": ["Relaxed K₂Mn(SO₄)₂·2H₂O: space group P-1, 38 atoms in the primitive cell, 11.62 Å³ per atom, 2.72 g/cm³", "Neighbours: K1 has 9 O at 2.71 to 2.99 Å. K2 has 8 O at 2.74 to 3.15 Å [1 more O at 3.39 Å]. Mn has 6 O at 2.14 to 2.20 Å [MnO₆ octahedron, angles 85 to 96°]. H1 and H2 have 1 O at 0.97 to 0.98 Å, and face 1 O at 1.88 to 1.89 Å (O–H···O 140 to 161°). H3 and H4 have 1 O at 0.98 to 0.99 Å, and face 1 O at 1.69 to 1.71 Å (O–H···O 163 to 170°). S1 and S2 have 4 O at 1.47 to 1.50 Å. O1, O3 and O9 have 1 S at 1.47 to 1.48 Å and 2 K at 2.74 to 2.99 Å. O2, O7 and O8 have 1 S at 1.49 to 1.50 Å, 1 Mn at 2.16 to 2.20 Å (S–O–Mn 131 to 135°) and 2 K at 2.71 to 2.92 Å. O4 has 1 S at 1.49 Å, 1 Mn at 2.16 Å (S–O–Mn 137°) and 2 K at 2.74 and 3.15 Å. O5 and O6 have 2 H at 0.97 to 0.99 Å (107 to 109° apart), 1 Mn at 2.14 to 2.18 Å and 1 K at 2.81 to 2.88 Å. O10 has 1 S at 1.48 Å and 1 K at 2.80 Å. The shortest K–S distance is 3.35 Å, K–Mn 3.89 Å and K–K 3.95 Å.", "DFT ends in this structure both from the starting structure and from a learned potential's guess.", "Formation energy: −1.673 eV per atom, from bcc K (space group Im-3m), antiferromagnetic δ-Mn (space group Im-3m, not its usual form), H₂ molecules, orthorhombic S₈ (space group Fddd) and O₂ molecules.", "Magnetism: antiferromagnetic, with no net moment. Spins are opposed in all of the Mn–Mn pairs at 5.40 Å and in all at 5.49 Å. The spins form alternating (012) layers, 4.5 Å apart. The moments within atomic spheres, whose radii are about 0.4 of each atom's shortest bond and so grow with it, are Mn ±4.24 μB.", "This is the lowest state found from 16 collinear starts. On the structure relaxed from parallel spins, rougher runs with fewer k-points give the states these energies in meV per Mn, by the share of Mn–Mn pairs that are opposed: this order (all at 5.40 Å, all at 5.49 Å, none at 6.50 Å and all at 7.24 Å), −3.6; all at 5.40 Å, all at 5.49 Å, all at 6.50 Å and all at 7.24 Å, −3.6; all at 5.40 Å, all at 5.49 Å, none at 6.50 Å and none at 7.24 Å, −3.4; all at 5.40 Å, all at 5.49 Å, all at 6.50 Å and none at 7.24 Å, −3.4; parallel, 0. With the full k-points, and relaxed only where that promised a gain, this state lies 3.6 meV per Mn below parallel spins. Relaxing this order promised next to no gain, so its structure is the one to which the parallel start relaxed. The list leaves out further states, from −2.0 up.", "Band gap (r²SCAN+D4): 4.03 eV, direct. That is in the zone of the magnetic cell, which is twice as large as the crystal's primitive cell and folds its bands."]}, "run_times": {"this_calculation": ["The learned potential PET-OMat, first guess at the structure, which DFT may not use (38 atoms): 15 s on 4 vCPUs (Intel Xeon).", "r²SCAN+D4 single point, 27 runs (spin-polarised): from 8 s (38 atoms, 18 k-points, light settings) to 3.2 min (76 atoms, 56 k-points) on 16 vCPUs, summing to 10 min.", "r²SCAN+D4 relaxation, 2 runs (38 atoms, 18 k-points, spin-polarised, 8 steps): 40 to 42 s each on 16 vCPUs (AMD EPYC).", "r²SCAN+D4 single point with band energies, 2 runs (76 atoms, 56 k-points, spin-polarised): 2.0 min (bands at 66 k-points) and 2.5 min (bands at 67 k-points) on 16 vCPUs (AMD EPYC).", "Together these used 4.3 vCPU-hours."]}}